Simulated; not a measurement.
{"formula": "ZrPtGa5", "space_group": "P4/mmm", "property": "electric field gradients and quadrupole couplings", "method": {"name": "r²SCAN", "program": "dft", "known_error": "These runs use's own PAW data, which differ from the ground state's."}, "notes": ["The gradients are for atoms at rest. Vzz is the tensor's principal value of largest size. A coupling is the size of eQVzz/h, for the isotope's tabulated quadrupole moment Q (Stone, IAEA, INDC(NDS)-0833, 2021). A site's number counts its element's sites in the structure's order.", "Spin–orbit coupling is left out, which can move the gradients at and beside Pt. In our tests it moved some heavy elements' by next to nothing, and Bi's in Bi₂Se₃ by over half.", "We haven't compared a gradient at Pt with measurement, so the known error doesn't cover it."], "caution": "Some of these results are doubtful; see the notes after them.", "values": {"sites": {"Zr": {"Vzz_1e21_V_per_m2": -3.2, "asymmetry": 0.0, "isotope": "91Zr", "quadrupole_coupling_size_MHz": 13.6, "highest_NQR_line_MHz": 4.08}, "Pt": {"Vzz_1e21_V_per_m2": 3.51, "asymmetry": 0.0, "Vzz_axis": "along c"}, "Ga1": {"Vzz_1e21_V_per_m2": 3.25, "asymmetry": 0.0, "isotope": "69Ga", "quadrupole_coupling_size_MHz": 13.4, "highest_NQR_line_MHz": 6.72}, "Ga2": {"Vzz_1e21_V_per_m2": 11.8, "asymmetry": 0.29, "isotope": "69Ga", "quadrupole_coupling_size_MHz": 48.9, "highest_NQR_line_MHz": 24.8}}}, "structure": {"cell": {"a": 4.279, "c": 6.628}, "sites": [["Zr", "1a", 0, 0, 0], ["Pt", "1b", 0, 0, 0.5], ["Ga", "1c", 0.5, 0.5, 0], ["Ga", "4i", 0, 0.5, 0.288]], "relaxed_in": "r²SCAN", "starting_structure": "a calculated one from the Alexandria database"}, "ground_state": {"method": "r²SCAN", "program": "dft", "energy_above_hull_meV_per_atom": 66, "magnetic_order": "none"}, "notes_on_the_results": {"notes": ["By Löwdin's projections in the DFT code, Pt's d orbitals hold 8.94 electrons, and dxy + dx²−y² − (dxz + dyz)/2 − dz² is −0.02, with z along the axis of Vzz. These counts move charge from anions to cations, so they compare only between sites with like neighbours, and to about 0.03 electron. A positive imbalance makes Vzz more positive, but uneven p orbitals, which aren't counted, often outweigh it.", "The gradient at Pt is what is left of large parts that cancel.", "At Zr, Ga1 and Ga2, a coarser mesh of k-points may change the gradient by up to a quarter, or by 0.04 × 10²¹ V/m² where it is small."]}, "run_times": {"this_property": ["r²SCAN single point with electric field gradients (7 atoms, 3,200 k-points): 52 s on 4 vCPUs (Intel Xeon).", "r²SCAN single point with electric field gradients on a coarser k-mesh as a check (7 atoms, 1,536 k-points): 42 s on 4 vCPUs (Intel Xeon).", "r²SCAN single point (7 atoms, 720 k-points): 10 s on 4 vCPUs (AMD EPYC).", "Together these used 6.9 vCPU-minutes."]}}